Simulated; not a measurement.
{"formula": "Rb2SnBr6", "space_group": "Fm-3m", "property": "relaxed structure and ground state", "method": {"name": "revPBE", "program": "dft", "in_general": "The crystal is relaxed with density functional theory in a plane-wave PAW code, using revPBE, a GGA functional, with spin. DFT starts from a learned potential's guess (PET-MAD or PET-OMat) where that lies near the starting structure, and from the starting structure too where the guess goes far. A few collinear magnetic orders are tried wherever a moment survives, and the relaxation keeps the starting symmetry unless such an order lowers it. All this is at 0 K, for perfectly ordered crystals, without zero-point energy, spin–orbit coupling, a Hubbard U or long-range dispersion forces."}, "structure": {"cell": {"a": 11.464}, "sites": [["Rb", "8c", 0.25, 0.25, 0.25], ["Sn", "4a", 0, 0, 0], ["Br", "24e", 0.2329, 0, 0]], "relaxed_in": "revPBE", "starting_structure": "a calculated one from the Materials Project", "before_relaxation": {"space_group": "Fm-3m", "cell": {"a": 10.782}, "sites": [["Rb", "8c", 0.25, 0.25, 0.25], ["Sn", "4a", 0, 0, 0], ["Br", "24e", 0.2432, 0, 0]]}}, "values": {"volume_Å3_per_atom": 41.85, "density_g_per_cm3": 3.39, "formation_energy_eV_per_atom": -1.207, "band_gap_eV": 1.59, "least_direct_gap_eV": 1.59, "magnetic_order": "none"}, "notes_on_the_results": {"notes": ["Relaxed Rb₂SnBr₆: space group Fm-3m, 9 atoms in the primitive cell, 41.85 Å³ per atom, 3.39 g/cm³", "Neighbours: Rb has 12 Br at 4.06 Å [RbBr₁₂ cuboctahedron]. Sn has 6 Br at 2.67 Å [SnBr₆ octahedron]. Br has 1 Sn at 2.67 Å and 4 Rb at 4.06 Å.", "Formation energy: −1.207 eV per atom, from bcc Rb (space group Im-3m), grey Sn (space group Fd-3m) and solid Br₂ (space group Cmce).", "Magnetism: no moments survive from a start with parallel spins.", "Band gap (revPBE): 1.59 eV, direct, at Γ."]}, "run_times": {"this_calculation": ["revPBE single point (9 atoms, 3×3×3 k-mesh, spin-polarised): 4 s on 4 vCPUs (AMD EPYC).", "revPBE relaxation, 3 runs (9 atoms): from 6 s (3×3×3 k-mesh, 2 steps) to 7 s (5×5×5 k-mesh, 2 steps) on 4 vCPUs (AMD EPYC), summing to 20 s.", "revPBE single point with band energies, 2 runs (9 atoms, 3×3×3 k-mesh): 3 s (bands at 2 k-points) and 5 s (bands at 22 k-points) on 4 vCPUs (AMD EPYC).", "Together these used 2.1 vCPU-minutes."]}}